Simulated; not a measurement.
{"formula": "Ba2ScSb2", "space_group": "Ibam", "property": "Bader charges", "method": {"name": "r²SCAN+rVV10, with Bader's analysis of the density", "program": "our DFT code", "known_error": "In our tests on over 100 crystals, our DFT code's and VASP's mean charges of an element differed by 0.01 e in the median, and by about 0.3 e at most, in perchlorates, where our DFT code's match a calculation with all the electrons."}, "notes": ["A Bader charge is not an oxidation state: in a salt it's usually smaller, and in an alloy it also counts how the atoms share the space.", "Our own script averages the atoms' charges, and gives any maximum of the density on a bond between two like atoms of a non-metal or metalloid to those atoms.", "Electrons between the atoms, as in an electride, count as an atom's unless the density has a maximum there.", "The values leave out spin–orbit coupling.", "The remaining notes are on the crystal's structure and ground state.", "r²SCAN+rVV10 can give a metal moments that are too large, or that the real one lacks, and can choose the wrong order."], "values": {"mean_charges_e": {"Ba": 1.26, "Sc": 1.35, "Sb": -1.93}, "mean_basin_volumes_Å3": {"Ba": 32.3, "Sc": 14.2, "Sb": 56.0}}, "structure": {"cell": {"a": 7.591, "b": 14.367, "c": 6.995}, "sites": [["Ba", "8j", 0.1796, 0.355, 0], ["Sc", "4a", 0, 0, 0.25], ["Sb", "8j", 0.2176, 0.1116, 0]], "relaxed_in": "r²SCAN+rVV10", "starting_structure": "a calculated one from the Alexandria database"}, "ground_state": {"method": "r²SCAN+rVV10", "program": "our DFT code", "energy_above_hull_meV_per_atom": 40, "magnetic_order": "antiferromagnetic"}, "run_times": {"this_property": ["Our DFT code, r²SCAN+rVV10 single point with Bader charges (20 atoms, 128 k-points, spin-polarised): 84 s on 16 vCPUs (AMD EPYC)."]}}